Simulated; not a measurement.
{"formula": "Cr4Si4O13", "space_group": "P-1", "property": "magnetic ground state among collinear orders", "method": {"name": "r²SCAN+U (U = 1 eV on Cr)", "program": "dft", "known_error": "On oxides and halides with a U in our tests, it told rightly whether a magnet has a net moment or is an antiferromagnet in 158 of 184, missed measured ordered moments by 0.3 μB on average, and gave an order to 10 of 11 that really have none. Its competing phases and elements may have used any of our builds. Put on one zero, their energies agreed within 0.13 meV per atom in nine of ten, but about one magnetic run in fifty ended in another state."}, "notes": ["The moments are spins alone, and a site's is that within a sphere whose radius is about 0.4 of its atom's shortest bond.", "A label such as Cr1 counts that element's sites, in the structure's order.", "In our tests on oxides, the gap in r²SCAN with a U missed measured ones by 0.5 eV on average, and was about as often too wide as too narrow."], "caution": "Some of these results are doubtful; see the notes after them.", "values": {"magnetic_order": "antiferromagnetic", "kind_of_order_is_decided_in_this_method": true, "net_moment_μB_per_formula_unit": 0.0, "site_moments_μB": {"Cr1": [2.48, -2.48], "Cr2": [3.03, -3.03], "Cr3": [2.51, -2.51], "Cr4": [3.11, -3.11]}, "list_of_orders": [{"order": "the ground state's order (spins opposed in all of the Cr1–Cr1 pairs at 3.16 Å, all of the Cr2–Cr3 pairs at 3.25 Å, none of the Cr1–Cr2 pairs at 3.56 Å, none of the Cr3–Cr4 pairs at 3.71 Å and none of the Cr2–Cr2 pairs at 4.48 Å)", "energy_meV_per_magnetic_atom": -1.1}, {"order": "spins opposed in all of the Cr1–Cr1 pairs at 3.16 Å, none of the Cr2–Cr3 pairs at 3.25 Å, none of the Cr1–Cr2 pairs at 3.56 Å, none of the Cr3–Cr4 pairs at 3.71 Å and none of the Cr2–Cr2 pairs at 4.48 Å", "energy_meV_per_magnetic_atom": -0.9}, {"order": "spins opposed in all of the Cr1–Cr1 pairs at 3.16 Å, all of the Cr2–Cr3 pairs at 3.25 Å, none of the Cr1–Cr2 pairs at 3.56 Å, none of the Cr3–Cr4 pairs at 3.71 Å and all of the Cr2–Cr2 pairs at 4.48 Å", "energy_meV_per_magnetic_atom": -0.8}, {"order": "parallel spins", "energy_meV_per_magnetic_atom": 0}]}, "structure": {"cell": {"a": 7.014, "b": 7.573, "c": 9.725, "alpha": 69.29, "beta": 78.86, "gamma": 75.91}, "sites": [["Cr", "2i", 0.0816, 0.0185, 0.1331], ["Cr", "2i", 0.0824, 0.6926, 0.5015], ["Cr", "2i", 0.4153, 0.3089, 0.5194], ["Cr", "2i", 0.409, 0.9204, 0.8817], ["Si", "2i", 0.1231, 0.3581, 0.8089], ["Si", "2i", 0.2406, 0.3228, 0.2267], ["Si", "2i", 0.2262, 0.9292, 0.6619], ["Si", "2i", 0.4559, 0.6197, 0.1972], ["O", "2i", -0.0502, 0.5249, 0.8405], ["O", "2i", 0.0002, 0.0579, 0.6457], ["O", "2i", 0.0858, 0.1408, 0.9044], ["O", "2i", 0.159, 0.4095, 0.6283], ["O", "2i", 0.1781, 0.8192, 0.8408], ["O", "2i", 0.2198, 0.2742, 0.406], ["O", "2i", 0.2807, 0.1466, 0.1622], ["O", "2i", 0.3103, 0.7862, 0.5652], ["O", "2i", 0.318, 0.3687, 0.8648], ["O", "2i", 0.3272, 0.8202, 0.1044], ["O", "2i", 0.4263, 0.4334, 0.1645], ["O", "2i", 0.4154, 0.5879, 0.3763], ["O", "2i", 0.3939, 0.0501, 0.6599]], "relaxed_in": "r²SCAN+U (U = 1 eV on Cr)", "starting_structure": "a calculated one from the Materials Project"}, "ground_state": {"method": "r²SCAN+U", "program": "dft", "energy_above_hull_meV_per_atom": 110}, "notes_on_the_results": {"notes": ["By their coarse meshes of k-points, the list's energies can be several meV off.", "The crystal's relaxation moved far from the starting structure.", "The lowest calculated mixture of competing phases rests on the fitted energy of Cr, with which that metal's compounds are usually off by 0.1 eV for each of its atoms, and seldom by over 0.3. Alloys and other metal-rich compounds of Cr are left out in r²SCAN+U, and one of them might lower the mixture.", "Spins are opposed in all of the Cr1–Cr1 pairs at 3.15 Å and in all of the Cr1–Cr4 pairs at 3.18 Å. The spins form (011) layers 2.3 to 4.3 Å apart, two up and two down.", "This is the lowest state found from 62 collinear starts. The list's distances and energies, per Cr, are from rougher runs with fewer k-points, on the structure relaxed from parallel spins. With the two compared states relaxed and with the full k-points, this state lies 2.2 meV per Cr below parallel spins. The list leaves out further states, from −0.6 up.", "The electrons with a U may settle in several states, and this is the lowest that a search found in this cell."]}}